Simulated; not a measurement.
{"formula": "BiTaO4", "space_group": "Pnna", "property": "Raman spectrum", "method": {"name": "harmonic modes at Γ, from force constants, Born charges and Raman tensors by perturbation theory in r²SCAN, with Placzek's formula for a powder's areas at 532 nm and 300 K, off resonance", "program": "The DFT code, with our own scripts for the modes, their symmetries and their areas", "known_error": "In our tests on 40 insulators, half of 110 measured Raman lines were met within 1.4%, and nine in ten within 7%; the line of largest area was the one that is measured strongest in 8 of 10 crystals (whose spectra we took from memory), and no efficiency was set against a measured one."}, "notes": ["Strongest means of largest area. Widths aren't calculated, and a narrow line may stand taller.", "The vibrations are calculated without spin–orbit coupling, which can shift them with such heavy atoms.", "The remaining notes are on the crystal's structure and ground state.", "With spin–orbit coupling a gap in r²SCAN is usually too narrow, so it needn't be nearer the real one than the gap without."], "values": {"lines_allowed_by_symmetry": 36, "strongest_line_cm-1": 590, "strongest_line_percent_of_area": 21, "strongest_line_efficiency_1e-9_per_cm_per_sr": 800, "total_efficiency_1e-9_per_cm_per_sr": 3800, "lines": [{"frequency_cm-1": 40, "symmetry": "B2g", "area_percent_of_strongest": null, "kinetic_energy_and_motion": "Bi 65%, Ta 23%"}, {"frequency_cm-1": 63, "symmetry": "B3g", "area_percent_of_strongest": 21, "kinetic_energy_and_motion": "Bi 98%"}, {"frequency_cm-1": 64, "symmetry": "Ag", "area_percent_of_strongest": 16, "kinetic_energy_and_motion": "Ta 88%"}, {"frequency_cm-1": 78, "symmetry": "B2g", "area_percent_of_strongest": "<1", "kinetic_energy_and_motion": "Ta 58%, Bi 37%"}, {"frequency_cm-1": 96, "symmetry": "B2g", "area_percent_of_strongest": 16, "kinetic_energy_and_motion": "Bi 52%, Ta 45%"}, {"frequency_cm-1": 100, "symmetry": "B1g", "area_percent_of_strongest": "<1", "kinetic_energy_and_motion": "Ta 43%, Bi 37%, O 19%"}, {"frequency_cm-1": 101, "symmetry": "B1g", "area_percent_of_strongest": 8, "kinetic_energy_and_motion": "O 91%"}, {"frequency_cm-1": 143, "symmetry": "B3g", "area_percent_of_strongest": 5, "kinetic_energy_and_motion": "Bi 98%"}, {"frequency_cm-1": 146, "symmetry": "Ag", "area_percent_of_strongest": 72, "kinetic_energy_and_motion": "Bi 94%"}, {"frequency_cm-1": 151, "symmetry": "B2g", "area_percent_of_strongest": 25, "kinetic_energy_and_motion": "O 90%"}, {"frequency_cm-1": 153, "symmetry": "B1g", "area_percent_of_strongest": "<1", "kinetic_energy_and_motion": "Ta 51%, Bi 31%, O 18%"}, {"frequency_cm-1": 186, "symmetry": "B2g", "area_percent_of_strongest": 1, "kinetic_energy_and_motion": "Ta 37%, O 32%, Bi 31%"}, {"frequency_cm-1": 201, "symmetry": "B3g", "area_percent_of_strongest": 1, "kinetic_energy_and_motion": "Ta 60%, O 39%"}, {"frequency_cm-1": 205, "symmetry": "Ag", "area_percent_of_strongest": 38, "kinetic_energy_and_motion": "O 93%"}, {"frequency_cm-1": 219, "symmetry": "B1g", "area_percent_of_strongest": "<1", "kinetic_energy_and_motion": "Ta 66%, Bi 23%"}, {"frequency_cm-1": 229, "symmetry": "B2g", "area_percent_of_strongest": 8, "kinetic_energy_and_motion": "O 65%, Ta 25%"}, {"frequency_cm-1": 240, "symmetry": "Ag", "area_percent_of_strongest": 50, "kinetic_energy_and_motion": "O 92%"}, {"frequency_cm-1": 243, "symmetry": "B3g", "area_percent_of_strongest": 2, "kinetic_energy_and_motion": "O 94%"}, {"frequency_cm-1": 268, "symmetry": "B1g", "area_percent_of_strongest": 2, "kinetic_energy_and_motion": "O 89%"}, {"frequency_cm-1": 315, "symmetry": "B3g", "area_percent_of_strongest": 27, "kinetic_energy_and_motion": "O 68%, Ta 31%"}, {"frequency_cm-1": 349, "symmetry": "B2g", "area_percent_of_strongest": "<1", "kinetic_energy_and_motion": "O 97%"}, {"frequency_cm-1": 382, "symmetry": "Ag", "area_percent_of_strongest": 25, "kinetic_energy_and_motion": "O 99%"}, {"frequency_cm-1": 402, "symmetry": "B3g", "area_percent_of_strongest": 2, "kinetic_energy_and_motion": "O 100%"}, {"frequency_cm-1": 411, "symmetry": "B1g", "area_percent_of_strongest": "<1", "kinetic_energy_and_motion": "O 89%"}, {"frequency_cm-1": 423, "symmetry": "B3g", "area_percent_of_strongest": "<1", "kinetic_energy_and_motion": "O 99%"}, {"frequency_cm-1": 428, "symmetry": "Ag", "area_percent_of_strongest": 7, "kinetic_energy_and_motion": "O 99%"}, {"frequency_cm-1": 429, "symmetry": "B2g", "area_percent_of_strongest": "<1", "kinetic_energy_and_motion": "O 99%"}, {"frequency_cm-1": 437, "symmetry": "B1g", "area_percent_of_strongest": "<1", "kinetic_energy_and_motion": "O 96%"}, {"frequency_cm-1": 535, "symmetry": "B2g", "area_percent_of_strongest": 12, "kinetic_energy_and_motion": "O 98%; stretches Ta–O"}, {"frequency_cm-1": 590, "symmetry": "Ag", "area_percent_of_strongest": 100, "kinetic_energy_and_motion": "O 99%; stretches Ta–O"}, {"frequency_cm-1": 617, "symmetry": "B2g", "area_percent_of_strongest": "<1", "kinetic_energy_and_motion": "O 99%; stretches Ta–O"}, {"frequency_cm-1": 628, "symmetry": "B3g", "area_percent_of_strongest": 8, "kinetic_energy_and_motion": "O 98%; stretches Ta–O"}, {"frequency_cm-1": 674, "symmetry": "B1g", "area_percent_of_strongest": 6, "kinetic_energy_and_motion": "O 96%; stretches Ta–O"}, {"frequency_cm-1": 744, "symmetry": "B1g", "area_percent_of_strongest": "<1", "kinetic_energy_and_motion": "O 92%; stretches Ta–O"}, {"frequency_cm-1": 749, "symmetry": "Ag", "area_percent_of_strongest": 11, "kinetic_energy_and_motion": "O 100%; stretches Ta–O"}, {"frequency_cm-1": 902, "symmetry": "B3g", "area_percent_of_strongest": "<1", "kinetic_energy_and_motion": "O 99%; stretches Ta–O"}], "optical_modes_by_where_symmetry_allows_them": {"Raman": "8Ag + 9B1g + 10B2g + 9B3g", "infrared": "8B1u + 9B2u + 8B3u", "neither Raman nor infrared": "8Au"}, "mean_electronic_permittivity": 5.35}, "structure": {"cell": {"a": 5.66, "b": 11.801, "c": 4.985}, "sites": [["Bi", "4c", 0.25, 0, 0.2209], ["Ta", "4d", 0.6361, 0.25, 0.25], ["O", "8e", 0.0849, 0.0977, 0.9123], ["O", "8e", 0.1435, 0.6959, 0.0058]], "relaxed_in": "r²SCAN", "starting_structure": "a measured one from the Crystallography Open Database"}, "ground_state": {"method": "r²SCAN", "program": "dft", "energy_above_hull_meV_per_atom": 0, "magnetic_order": "none"}, "notes_on_the_results": {"notes": ["Its lines under 50 cm⁻¹ aren't counted among the strongest, in the shares or in the efficiencies. They lie close to the laser's own line, and their areas go nearly as the inverse square of an unsure frequency. As calculated, and in percent of the strongest line above 50 cm⁻¹, the area is 12 at 40 cm⁻¹.", "A separate calculation of its harmonic spectrum, by frozen waves, found no imaginary mode at its own wavevectors.", "The remaining notes are on the crystal's structure and ground state.", "Without spin–orbit coupling, a wide gap in r²SCAN of an oxide of Bi is typically within about 10% of the measured edge of absorption."]}, "run_times": {"this_property": ["r²SCAN DFPT Γ-point phonons, permittivity and Born charges with their ground state (24 atoms, 24 k-points, 24-point k-mesh for the density and further k-points of its own for the field's response): 68 s on 16 vCPUs (AMD EPYC).", "r²SCAN DFPT Γ-point phonons with their ground state (24 atoms, 120 k-points): 2.3 min on 16 vCPUs (AMD EPYC).", "r²SCAN DFPT Raman tensors and χ⁽²⁾ with their ground state (24 atoms, 8 k-points, 54-point k-mesh for the density and further k-points of its own for the field's response): 92 s on 16 vCPUs (AMD EPYC).", "Together these used 79 vCPU-minutes."]}}